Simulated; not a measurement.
{"formula": "BaSO4", "space_group": "Pnma", "property": "the elastic constants, and the bulk, shear and Young's moduli, in a hybrid", "method": {"name": "small strains in a hybrid, starting from the crystal as relaxed in r²SCANh", "program": "dft", "run_in": "r²SCANh", "as_run": ["The DFT code strained the relaxed crystal in r²SCANh. Its stresses are corrected for a coarse k-mesh by runs of r²SCAN."], "in_general": "The crystal is strained slightly along each independent direction, in the hybrid that relaxed it and its own magnetic order. Each cell's atoms are relaxed on a coarse k-mesh, and r²SCAN's change of stress on a fine one corrects for that, except in a magnetic or correlated insulator, or where a strain nearly closes r²SCAN's gap. The moduli are Hill's means at 0 K. The DFT code relaxes the crystal and each strained cell's atoms, and gives the stresses. Our own scripts combine them and fit the constants."}, "notes": ["The DFT code strained the relaxed crystal in r²SCANh. Its stresses are corrected for a coarse k-mesh by runs of r²SCAN."], "caution": "Some of these results are doubtful; see the notes after them.", "structure": {"cell": {"a": 8.886, "b": 5.45, "c": 7.162}, "sites": [["Ba", "4c", 0.1846, 0.25, 0.1577], ["S", "4c", 0.0634, 0.25, 0.6904], ["O", "4c", 0.1847, 0.25, 0.5502], ["O", "4c", 0.4137, 0.25, 0.8944], ["O", "8d", 0.0805, 0.0298, 0.8109]], "relaxed_in": "r²SCANh", "starting_structure": "a measured one from the Crystallography Open Database"}, "values": {"bulk_modulus_in_GPa": 59, "shear_modulus_in_GPa": 21, "Young's_modulus_in_GPa": 55}, "notes_on_the_results": {"notes": ["Elastic constants in GPa (atoms relaxed under strains of about 1%, x along a and y in the plane of a and b): C₁₁ = 98.1, C₁₂ = 52.3, C₁₃ = 35.2, C₂₂ = 83.7, C₂₃ = 32.7, C₃₃ = 112, C₄₄ = 7.2, C₅₅ = 29.8, C₆₆ = 25.4.", "A polycrystal, by Hill's mean: bulk modulus 59.1 GPa, shear modulus 20.6 GPa, Young's modulus 55.5 GPa, Poisson's ratio 0.34. The crystal is so anisotropic that the mean is only a rough guide, since Reuss's and Voigt's bounds put the shear modulus between 17.3 and 24.0 GPa.", "Held at the hybrid's lattice and not its own, and with its atoms relaxed, r²SCAN gives a bulk modulus of 60.1 GPa and a shear modulus of 20.7 GPa."]}, "run_times": {"this_calculation": ["r²SCAN relaxation in a fixed cell for the elastic constants, 7 runs (24 atoms, 48 k-points): from 25 s to 49 s (both of those: 6 steps) on 16 vCPUs, summing to 4.2 min.", "r²SCANh relaxation in a fixed cell for the elastic constants, 6 runs (24 atoms, 12 k-points): from 2.1 min (4 steps) to 3.5 min (5 steps) on 16 vCPUs, summing to 16 min.", "r²SCAN single point for the elastic constants, 12 runs (24 atoms): from 4 s (12 k-points) to 14 s (48 k-points) on 4 vCPUs (AMD EPYC), summing to 95 s.", "Together these used 5.5 vCPU-hours."]}}